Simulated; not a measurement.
{"material": "amorphous SiO₂/largely crystalline HfO₂ with an oxide layer of 75% Ti and 25% Lu", "family": "dipole layers between amorphous silica and largely crystalline hafnia", "design": {"dopant": "Ti", "codopant": "Lu", "share": 25}, "added_cations_1e14_per_cm2": {"Lu": 1.81, "Ti": 5.44}, "method": "Learned potentials made this structure. NEP89 quenched the two films, and PET-MAD relaxed them, and then, with every mass set to 25 u, melted the middle of the stack at 5000 K, held it at 3200 K for 4.5 ps, cooled it to 1400 K in 9 ps and then to 100 K, and relaxed it. r²SCAN at 500 eV (PAW, Γ point, dipole correction) then relaxed it for up to 12 steps, towards 0.12 eV/Å. Atoms tagged 0 stayed where the potentials put them, and those tagged 2 moved as one body. The undoped stacks' and crystalline oxides' values were calculated beforehand in the DFT code, with the same PAW files. A threshold shift is the vacuum step of a blank, which is the same stack with a layer of HfO₂, less this stack's.", "check_against_measurements": "This method missed its check: for six elements, differences between mean shifts were 0.32 V off, where 0.25 was allowed and predicting no change gives 0.44. That supports a large change's direction, and not its size. The other quantities are unchecked. No measured shift was compared for Lu. Measured with Ti alone, in other stacks: about +0.25 V for 1 nm of its oxide (Maeng et al., Applied Physics Letters 96, 082905, 2010).", "limits": "There is no silicon channel, gate metal or fixed charge, and the layer was put at the interface by hand. The potentials have no explicit long-range electrostatics. PET-MAD's energies favour large dipoles more than r²SCAN's do, so it probably exaggerates differences between layers. The slab's free faces can set its gap. The melt's height is fixed by an assumed volume for each oxide, which the added thickness mostly repeats.", "note": "This is one small glass. Its step scatters from glass to glass by 0.6 to 1.2 V, depending on the layer, so only the mean of many is a prediction. A state's shares are as the DFT code divides it among the atoms, and another division would give other shares.", "zero_of_the_shifts": "The blank only adds HfO₂ to HfO₂, which should shift nothing, yet its vacuum step lies 0.26 ± 0.05 V from that of the stack with no layer, for an unknown cause. So the zero of these shifts is unsure by about that much, and those from the blank were mostly more negative than the measured ones. This layer's mean shift is negative from the blank and positive from the stack with no layer, so the calculation doesn't show which way it moves a threshold.", "threshold_shift_of_all_cells_V": {"mean": -0.099, "standard_error": 0.064, "cells": 126, "mean_from_the_stack_with_no_layer": 0.167}, "r2SCAN": {"vacuum_step_hafnia_less_silica_eV": -1.589, "slab_gap_eV": 3.372, "highest_filled_state_shares": {"O": 0.92, "Si": 0.01, "Hf": 0.01, "Lu": 0.03, "Ti": 0.03}, "lowest_empty_state_shares": {"O": 0.2, "Si": 0.0, "Hf": 0.03, "Lu": 0.0, "Ti": 0.76}, "threshold_shift_V": 0.299, "largest_force_left_eV_per_angstrom": 0.109, "dopants": {"Lu": {"effective_coordination_number": 4.69, "oxygen_bond_angstrom": 2.185, "share_of_its_oxygens_on_Si": 0.22, "share_of_its_oxygens_on_Hf": 0.44}, "Ti": {"effective_coordination_number": 4.09, "oxygen_bond_angstrom": 1.839, "share_of_its_oxygens_on_Si": 0.39, "share_of_its_oxygens_on_Hf": 0.35}}, "Si_O_Si_bridges": 42, "oxygens_on_one_Si": 12, "O_O_bonds": 0}, "structure_from_the_learned_potentials": {"cell_angstrom": [10.5, 10.5, 29.0], "elements": "O O O Si O Si Si Si Si O O O Si O O Si O O Si O Si O O Si O Si O Si O Si O O O O O Si O O Si O Si O O O O O O Si O O O O O O O Si O Si Si Si Si O Si O O O O O Si O O O O Hf O Hf Hf O O O O O O O O O Hf Hf O O O Hf O Hf O O O O Hf O Hf O O O Hf O Hf Hf O O O O Hf Hf Hf O Hf Hf O Hf O O O Hf Hf Hf O O O Hf O Hf O O O O O O O O Hf O O O O O Lu O O O O Ti O O O O Ti Lu Ti Ti O Ti Ti O O O O", "tags": "10100111100101111100001100001000111111010101001000010001111010110101010022122122122221112121112222212211211121221221111211112212122111212111122211111111111111111111111", "positions_angstrom": [[2.782, 5.365, 10.154], [8.64, 5.703, 7.575], [2.459, 9.87, 9.092], [5.654, 4.928, 6.765], [6.681, 10.021, 8.874], [5.999, 0.958, 9.167], [0.422, 3.77, 11.856], [3.153, 7.591, 12.398], [1.554, 4.789, 9.258], [6.353, 4.644, 8.212], [8.553, 8.902, 7.457], [0.468, 2.189, 12.204], [1.719, 0.686, 8.556], [7.986, 1.366, 12.803], [7.588, 6.113, 11.826], [10.273, 9.046, 10.825], [4.58, 0.9, 9.97], [0.599, 10.11, 11.704], [2.967, 1.622, 5.987], [2.766, 3.223, 5.676], [8.082, 9.222, 8.954], [2.188, 3.916, 8.045], [7.648, 7.92, 9.879], [1.298, 1.027, 11.465], [8.873, 7.211, 5.428], [7.969, 4.474, 8.422], [9.904, 9.843, 5.416], [2.728, 4.519, 6.629], [9.503, 4.378, 12.3], [0.227, 0.651, 5.957], [0.451, 7.987, 6.797], [4.494, 1.259, 5.493], [6.953, 3.611, 12.02], [9.285, 9.892, 9.816], [8.358, 4.462, 9.95], [2.34, 8.325, 9.452], [1.336, 1.479, 9.896], [3.76, 5.484, 16.661], [8.563, 2.838, 6.034], [2.835, 0.917, 12.016], [8.208, 5.837, 6.004], [6.989, 1.718, 10.234], [2.876, 1.287, 7.581], [5.453, 1.381, 12.39], [8.455, 3.114, 7.648], [5.592, 3.574, 5.9], [1.72, 4.433, 12.569], [9.53, 8.482, 6.243], [0.432, 0.506, 7.572], [6.58, 5.996, 5.957], [1.726, 0.815, 5.295], [0.775, 8.164, 9.914], [4.114, 5.325, 6.891], [0.811, 6.047, 8.584], [7.326, 1.817, 5.618], [7.845, 7.67, 11.488], [4.077, 8.648, 13.257], [4.181, 1.566, 11.396], [5.312, 5.444, 16.228], [1.43, 6.865, 7.332], [6.878, 1.992, 11.848], [1.761, 5.754, 6.18], [8.1, 4.635, 11.534], [0.566, 4.004, 10.247], [8.563, 4.352, 5.348], [4.117, 6.229, 12.466], [5.712, 1.647, 7.732], [3.173, 8.025, 10.81], [5.797, 2.002, 6.161], [9.391, 8.1, 11.79], [2.737, 7.598, 7.962], [9.898, 2.016, 5.653], [8.212, 3.08, 21.892], [9.685, 10.079, 23.276], [4.375, 4.678, 19.797], [9.687, 3.08, 23.277], [1.848, 8.329, 22.173], [6.443, 8.226, 20.004], [0.481, 4.828, 23.644], [2.961, 6.579, 21.889], [6.811, 3.156, 18.093], [5.682, 6.581, 21.695], [8.54, 1.331, 23.705], [3.289, 4.83, 23.703], [8.21, 6.583, 21.893], [9.302, 3.031, 15.012], [5.387, 2.89, 19.605], [2.589, 8.261, 18.144], [0.48, 8.33, 23.647], [5.744, 6.42, 15.017], [5.681, 10.08, 21.696], [5.722, 10.123, 19.56], [3.817, 6.928, 18.931], [0.105, 6.615, 19.564], [0.435, 3.079, 21.689], [5.729, 1.329, 23.652], [2.963, 3.08, 21.888], [8.541, 8.332, 23.705], [4.435, 3.078, 23.279], [4.234, 1.269, 20.07], [7.098, 1.331, 22.18], [3.288, 1.33, 23.702], [10.224, 8.401, 16.235], [7.26, 9.85, 18.144], [7.1, 4.83, 22.179], [9.63, 8.524, 19.392], [5.562, 6.412, 19.605], [0.262, 10.3, 19.483], [0.432, 10.078, 21.69], [6.936, 4.874, 20.041], [0.433, 6.58, 21.69], [8.542, 4.832, 23.704], [8.772, 8.57, 17.587], [7.096, 8.331, 22.182], [1.85, 4.828, 22.173], [1.622, 1.402, 19.854], [2.88, 4.895, 18.373], [3.193, 1.09, 18.316], [9.549, 4.832, 19.774], [4.432, 10.079, 23.28], [1.538, 8.398, 19.993], [3.959, 3.018, 18.02], [1.57, 4.894, 20.078], [8.062, 4.775, 18.35], [1.849, 1.33, 22.173], [9.686, 6.58, 23.276], [1.368, 6.538, 18.02], [5.73, 4.829, 23.649], [1.383, 3.515, 17.937], [4.433, 6.578, 23.279], [5.684, 3.079, 21.695], [7.959, 1.322, 18.172], [9.332, 3.229, 17.739], [5.763, 9.171, 15.114], [3.288, 8.33, 23.701], [5.591, 3.888, 15.794], [0.48, 1.33, 23.644], [6.951, 1.314, 20.069], [4.035, 9.661, 18.551], [9.526, 1.458, 19.662], [0.228, 3.16, 19.54], [2.96, 10.08, 21.889], [8.209, 10.081, 21.892], [5.728, 8.33, 23.654], [7.135, 1.497, 16.038], [2.882, 8.133, 16.182], [3.627, 9.821, 15.067], [0.708, 5.015, 15.638], [3.951, 1.156, 16.163], [1.798, 7.338, 13.197], [5.579, 1.15, 18.083], [5.436, 2.218, 16.54], [8.928, 6.568, 17.999], [1.616, 10.176, 17.862], [9.382, 0.192, 14.939], [4.011, 3.169, 11.295], [5.742, 7.942, 13.933], [1.202, 7.098, 15.231], [3.302, 4.764, 11.75], [8.379, 1.577, 14.595], [9.604, 0.026, 17.664], [0.196, 3.423, 16.222], [0.418, 10.471, 15.938], [6.248, 5.835, 17.616], [1.551, 9.857, 14.766], [6.872, 8.405, 12.534], [0.956, 1.738, 16.036]]}, "structure_after_r2SCAN": {"cell_angstrom": [10.5, 10.5, 29.0], "elements": "O O O Si O Si Si Si Si O O O Si O O Si O O Si O Si O O Si O Si O Si O Si O O O O O Si O O Si O Si O O O O O O Si O O O O O O O Si O Si Si Si Si O Si O O O O O Si O O O O Hf O Hf Hf O O O O O O O O O Hf Hf O O O Hf O Hf O O O O Hf O Hf O O O Hf O Hf Hf O O O O Hf Hf Hf O Hf Hf O Hf O O O Hf Hf Hf O O O Hf O Hf O O O O O O O O Hf O O O O O Lu O O O O Ti O O O O Ti Lu Ti Ti O Ti Ti O O O O", "tags": "10100111100101111100001100001000111111010101001000010001111010110101010022122122122221112121112222212211211121221221111211112212122111212111122211111111111111111111111", "positions_angstrom": [[2.777, 5.413, 10.143], [8.64, 5.703, 7.575], [2.501, 9.895, 9.064], [5.654, 4.928, 6.765], [6.681, 10.021, 8.874], [6.004, 0.962, 9.16], [0.44, 3.799, 11.843], [3.452, 7.676, 12.261], [1.562, 4.798, 9.254], [6.353, 4.644, 8.212], [8.553, 8.902, 7.457], [0.488, 2.211, 12.216], [1.719, 0.686, 8.556], [8.091, 1.464, 12.702], [7.587, 6.17, 11.841], [10.37, 9.018, 10.788], [4.594, 0.886, 9.967], [0.621, 10.119, 11.696], [2.967, 1.622, 5.987], [2.766, 3.223, 5.676], [8.082, 9.222, 8.954], [2.188, 3.916, 8.045], [7.709, 7.852, 9.78], [1.322, 1.038, 11.479], [8.873, 7.211, 5.428], [7.969, 4.474, 8.422], [9.904, 9.843, 5.416], [2.728, 4.519, 6.629], [9.504, 4.398, 12.256], [0.227, 0.651, 5.957], [0.451, 7.987, 6.797], [4.494, 1.259, 5.493], [6.935, 3.663, 12.017], [9.32, 9.843, 9.818], [8.348, 4.493, 9.952], [2.455, 8.35, 9.417], [1.351, 1.472, 9.907], [4.312, 5.932, 16.309], [8.563, 2.838, 6.034], [2.877, 0.957, 12.014], [8.208, 5.837, 6.004], [6.976, 1.758, 10.215], [2.876, 1.287, 7.581], [5.465, 1.428, 12.389], [8.455, 3.114, 7.648], [5.592, 3.574, 5.9], [1.739, 4.475, 12.542], [9.53, 8.482, 6.243], [0.432, 0.506, 7.572], [6.58, 5.996, 5.957], [1.726, 0.815, 5.295], [0.923, 8.163, 9.93], [4.114, 5.325, 6.891], [0.811, 6.047, 8.584], [7.326, 1.817, 5.618], [7.983, 7.66, 11.371], [4.422, 8.762, 13.03], [4.204, 1.614, 11.352], [5.88, 5.84, 15.939], [1.43, 6.865, 7.332], [6.901, 2.042, 11.827], [1.761, 5.754, 6.18], [8.087, 4.684, 11.528], [0.585, 3.994, 10.234], [8.563, 4.352, 5.348], [4.261, 6.23, 12.349], [5.712, 1.647, 7.732], [3.425, 8.081, 10.675], [5.797, 2.002, 6.161], [9.554, 7.943, 11.668], [2.737, 7.598, 7.962], [9.898, 2.016, 5.653], [8.782, 3.543, 21.559], [10.256, 10.542, 22.944], [4.941, 5.137, 19.464], [10.258, 3.542, 22.944], [2.419, 8.792, 21.841], [7.01, 8.68, 19.662], [1.052, 5.29, 23.311], [3.532, 7.042, 21.556], [7.404, 3.6, 17.786], [6.253, 7.044, 21.362], [9.111, 1.794, 23.372], [3.86, 5.292, 23.37], [8.78, 7.046, 21.56], [9.831, 3.356, 14.747], [5.962, 3.356, 19.275], [3.187, 8.74, 17.82], [1.051, 8.793, 23.314], [6.37, 6.839, 14.774], [6.252, 10.543, 21.363], [6.272, 10.586, 19.235], [4.407, 7.379, 18.568], [0.697, 7.061, 19.226], [1.005, 3.542, 21.356], [6.3, 1.792, 23.319], [3.534, 3.543, 21.556], [9.111, 8.795, 23.373], [5.006, 3.541, 22.946], [4.79, 1.767, 19.742], [7.669, 1.794, 21.848], [3.858, 1.793, 23.369], [10.815, 8.835, 16.055], [7.813, 10.32, 17.85], [7.67, 5.294, 21.846], [10.187, 8.966, 19.118], [6.132, 6.868, 19.276], [0.824, 10.741, 19.177], [1.003, 10.541, 21.357], [7.517, 5.338, 19.716], [1.003, 7.043, 21.357], [9.112, 5.295, 23.371], [9.308, 9.017, 17.338], [7.667, 8.794, 21.849], [2.421, 5.291, 21.841], [2.189, 1.838, 19.564], [3.454, 5.327, 18.039], [3.723, 1.571, 18.001], [10.133, 5.276, 19.446], [5.003, 10.542, 22.947], [2.11, 8.826, 19.659], [4.56, 3.479, 17.667], [2.146, 5.377, 19.732], [8.65, 5.215, 18.039], [2.42, 1.793, 21.84], [10.256, 7.043, 22.944], [1.95, 6.992, 17.643], [6.3, 5.292, 23.316], [2.002, 3.867, 17.652], [5.003, 7.041, 22.946], [6.255, 3.542, 21.362], [8.532, 1.777, 17.874], [9.918, 3.633, 17.457], [6.143, 9.696, 14.789], [3.858, 8.792, 23.368], [6.157, 4.302, 15.472], [1.051, 1.794, 23.312], [7.51, 1.777, 19.744], [4.572, 10.147, 18.281], [10.097, 1.9, 19.383], [0.8, 3.589, 19.227], [3.531, 10.543, 21.556], [8.78, 10.544, 21.56], [6.299, 8.792, 23.321], [7.699, 1.903, 15.784], [3.441, 8.672, 15.864], [4.053, 10.349, 14.58], [1.233, 5.354, 15.43], [4.476, 1.583, 15.845], [2.091, 7.543, 13.067], [6.122, 1.603, 17.765], [5.964, 2.625, 16.22], [9.497, 7.015, 17.704], [2.162, 10.628, 17.558], [9.842, 0.492, 14.711], [4.028, 3.204, 11.21], [6.134, 8.344, 13.746], [1.743, 7.436, 15.159], [3.332, 4.806, 11.72], [8.877, 1.892, 14.334], [10.154, 0.462, 17.392], [0.727, 3.745, 15.932], [0.933, 10.842, 15.66], [6.808, 6.239, 17.312], [1.971, 10.259, 14.405], [7.165, 8.697, 12.281], [1.538, 2.098, 15.758]]}, "run_times": ["melt and quench of 2 cells with the learned potential PET-MAD, 64 runs (167 atoms): 2,076 to 5,847 s each on 4 vCPUs (AMD EPYC, Intel Xeon).", "r²SCAN relaxation, 128 runs (167 atoms): 122 to 1,165 s each on 16 vCPUs (AMD EPYC, Intel Xeon).", "HSE06 single point, 4 runs (167 atoms): 754 to 1,381 s each on 16 vCPUs (Intel Xeon)."]}